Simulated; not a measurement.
{"material": "amorphous Y₉₃Hf₇ oxide", "family": "amorphous high-κ oxides", "design": {"base": "Y", "second": "Hf", "second_percent": 7, "third": null, "third_percent": 0, "fourth": null, "fourth_percent": 0, "nitrogen": 0}, "nominal_atomic_percent": {"Hf": 2.76, "O": 60.55, "Y": 36.69}, "method": "One cell of this glass, which learned potentials quenched from the melt and DFT then relaxed. One cell's values scatter about the glass's. Springs kept the hot anions from pairing. So fast a quench leaves more disorder than a real glass has, and the composition may really crystallise or unmix. VASP then calculated the cells in r²SCAN+rVV10 at one k-point, without spin. A cell counts as relaxed if no force is over 0.15 eV/Å. A learned potential proposes how the ions follow a strain or a field, and directions in which it slides are pinned. That can leave one cell's modulus a fifth too high. The moduli are Voigt's averages, an upper bound. Neighbours are counted within 1.32 times the cation's usual distance to its three nearest anions, and their means are over the cations. The mean bond length averages each kind of bond's median. The formation energy is from the elements' crystals and molecules, whose runs had their own cutoff and k-meshes, with no correction. The electrons' responses are plain r²SCAN's. The spectrum is of independent electrons on a finer mesh, with the empty bands raised by HSE06's shift. Tauc's line is fitted where α is 30,000 to 200,000 per cm, and no gap is given where it ends well below the cells' lowest transitions. The index is at 633 nm, from ε∞ in a finite field, with that spectrum's dispersion.", "check_against_measurements": {"summary": "Against measurements on dense films and bulk glasses of oxides and oxynitrides, this method's mean error, and its root-mean-square error in a change, were: density 1% low and 5% (45 cases); Young's modulus 18% low and 21% (29 cases); index 1% high and 3% (34 cases); dielectric constant κ 3% low and 37% (76 cases); Tauc gap 13% low and 23% (31 cases, and 1 with no value). Over amorphous materials of all sorts, they were 1% high and 2% for 50 bond lengths, and 1% high and 13% for 53 coordination numbers. No formation energy or thermal conductivity was compared.", "properties": {"density": {"bar": "met", "least_change_taken_as_resolved": "12%"}, "Young's modulus": {"bar": "missed, with an error in a change of 21% (23% among films), against a bar of 11% and 64% for predicting no change", "least_change_taken_as_resolved": "26%"}, "refractive index": {"bar": "missed, with an error in a change of 4.1% among films, against a bar of 3.5% and 19% for predicting no change", "least_change_taken_as_resolved": "7%"}, "dielectric constant κ": {"bar": "missed, with an error in a change of 37% (45% among films), against a bar of 15% and 90% for predicting no change", "least_change_taken_as_resolved": "57%"}, "Tauc gap": {"bar": "missed, with an error in a change of 23%, against a bar of 9% and 39% for predicting no change", "least_change_taken_as_resolved": "26%"}, "mean bond length": {"bar": "missed, with an error in a change of 2.7% among films, against a bar of 2% and 22% for predicting no change", "least_change_taken_as_resolved": "4%"}, "mean coordination number": {"bar": "missed, with an error in a change of 13% (15% among films), against a bar of 10% and 69% for predicting no change", "least_change_taken_as_resolved": "17%"}}}, "atoms_in_the_cell": {"Hf": 3, "O": 60, "Y": 36}, "density_g_per_cm3": 5.549, "youngs_modulus_gpa": 112.903, "mean_coordination": 6.128, "mean_bond_length_angstrom": 2.27, "formation_energy_ev_per_atom": -3.831, "static_dielectric_constant": 19.38, "refractive_index": 2.009, "tauc_gap_ev": 5.222, "bulk_modulus_gpa": 114.531, "shear_modulus_gpa": 42.263, "electronic_dielectric_constant": 3.921, "hse06_gap_between_levels_at_gamma_ev": 5.113, "failures": [], "structure_from_the_learned_potential": {"cubic_cell_side_angstrom": 11.2, "positions_angstrom": {"Hf": [[4.637, 8.482, 9.684], [8.083, 0.169, 2.571], [7.726, 2.392, 8.188]], "O": [[5.668, 5.192, 7.026], [8.849, 6.973, 4.37], [4.588, 10.693, 5.962], [7.019, 9.664, 2.345], [3.242, 6.009, 1.785], [10.361, 9.174, 6.501], [3.465, 8.978, 0.118], [6.76, 0.617, 9.12], [7.881, 5.064, 0.724], [1.115, 10.212, 8.924], [3.171, 4.614, 9.444], [4.608, 0.32, 3.249], [2.833, 5.129, 6.916], [1.933, 0.702, 3.32], [6.051, 3.447, 9.207], [11.039, 3.756, 5.493], [1.061, 6.691, 0.021], [0.889, 9.718, 0.795], [0.27, 6.212, 3.248], [8.257, 7.024, 9.754], [10.614, 1.017, 4.425], [1.033, 1.683, 7.665], [6.775, 0.805, 1.046], [8.106, 4.372, 3.706], [9.392, 9.821, 3.692], [9.004, 1.628, 9.957], [2.026, 3.625, 3.586], [9.416, 9.84, 9.442], [6.112, 1.893, 6.984], [3.033, 7.754, 8.419], [0.582, 1.273, 10.668], [8.272, 3.613, 6.448], [8.667, 4.204, 8.977], [5.148, 3.198, 0.779], [9.568, 11.137, 1.175], [5.881, 7.179, 5.124], [6.249, 9.293, 10.829], [5.305, 3.143, 3.53], [3.502, 1.88, 9.045], [4.004, 8.74, 2.767], [3.395, 2.07, 5.998], [8.752, 2.173, 2.372], [8.397, 6.259, 7.11], [2.405, 3.399, 0.615], [6.677, 6.846, 2.554], [7.649, 9.516, 6.291], [10.914, 7.403, 8.871], [5.827, 8.212, 8.057], [5.4, 6.603, 10.432], [3.087, 7.014, 4.89], [9.122, 1.16, 7.263], [3.809, 0.673, 0.588], [4.182, 10.377, 8.98], [7.645, 0.844, 4.456], [1.833, 10.267, 6.077], [9.453, 7.399, 0.933], [0.186, 4.486, 9.099], [10.513, 4.246, 1.039], [1.167, 9.044, 3.447], [0.337, 6.638, 6.302]], "Y": [[6.026, 10.427, 7.489], [4.165, 4.927, 0.073], [1.644, 5.34, 5.109], [3.109, 10.147, 4.292], [10.028, 2.117, 0.55], [8.84, 8.212, 7.897], [4.323, 6.901, 6.707], [0.126, 10.774, 2.713], [9.74, 5.45, 10.493], [10.1, 4.811, 7.228], [6.919, 3.418, 2.025], [7.365, 8.506, 4.167], [9.255, 5.807, 2.5], [1.289, 2.04, 5.113], [5.429, 1.467, 4.96], [10.796, 7.92, 4.581], [7.204, 7.373, 0.511], [5.231, 1.672, 10.38], [6.874, 5.553, 8.851], [2.914, 0.377, 7.453], [2.288, 10.791, 10.674], [2.103, 8.019, 1.626], [3.528, 2.186, 2.312], [4.298, 3.516, 7.581], [10.717, 8.538, 10.748], [4.625, 6.758, 3.332], [9.278, 10.877, 5.678], [1.655, 6.109, 9.004], [10.68, 0.554, 8.751], [1.288, 4.804, 1.807], [1.695, 2.915, 9.685], [9.171, 2.705, 4.652], [1.088, 8.71, 7.373], [7.276, 5.447, 5.452], [7.924, 10.866, 10.634], [5.059, 10.244, 1.486]]}}, "structure_relaxed_by_dft": {"cubic_cell_side_angstrom": 11.201, "positions_angstrom": {"Hf": [[4.646, 8.49, 9.686], [8.098, 0.162, 2.574], [7.732, 2.401, 8.204]], "O": [[5.663, 5.19, 7.024], [8.845, 6.977, 4.374], [4.581, 10.682, 5.975], [7.034, 9.654, 2.318], [3.247, 6.011, 1.775], [10.357, 9.172, 6.496], [3.472, 8.98, 0.116], [6.769, 0.63, 9.133], [7.878, 5.061, 0.723], [1.15, 10.238, 8.893], [3.173, 4.61, 9.442], [4.61, 0.321, 3.255], [2.836, 5.126, 6.914], [1.934, 0.7, 3.317], [6.052, 3.449, 9.212], [11.037, 3.753, 5.499], [1.051, 6.679, 0.023], [0.892, 9.714, 0.786], [0.268, 6.204, 3.253], [8.273, 7.028, 9.77], [10.613, 1.01, 4.42], [1.03, 1.696, 7.659], [6.78, 0.814, 1.053], [8.11, 4.366, 3.708], [9.387, 9.829, 3.684], [9.01, 1.64, 9.955], [2.012, 3.62, 3.576], [9.418, 9.85, 9.44], [6.108, 1.885, 6.996], [3.038, 7.764, 8.423], [0.587, 1.269, 10.659], [8.265, 3.612, 6.457], [8.663, 4.205, 8.981], [5.14, 3.196, 0.797], [9.575, 11.137, 1.16], [5.878, 7.179, 5.127], [6.25, 9.306, 10.825], [5.315, 3.155, 3.549], [3.5, 1.868, 9.046], [4.012, 8.735, 2.768], [3.394, 2.06, 5.991], [8.768, 2.162, 2.374], [8.398, 6.26, 7.117], [2.4, 3.401, 0.604], [6.671, 6.834, 2.557], [7.645, 9.516, 6.286], [10.932, 7.427, 8.865], [5.853, 8.202, 8.065], [5.403, 6.61, 10.43], [3.077, 7.027, 4.891], [9.118, 1.157, 7.261], [3.805, 0.671, 0.595], [4.202, 10.384, 8.983], [7.641, 0.841, 4.457], [1.812, 10.282, 6.061], [9.447, 7.42, 0.955], [0.179, 4.493, 9.098], [10.505, 4.251, 1.048], [1.167, 9.04, 3.441], [0.335, 6.633, 6.303]], "Y": [[6.037, 10.442, 7.498], [4.172, 4.924, 0.071], [1.644, 5.332, 5.107], [3.108, 10.141, 4.291], [10.044, 2.118, 0.549], [8.826, 8.219, 7.899], [4.322, 6.904, 6.706], [0.132, 10.769, 2.708], [9.734, 5.441, 10.499], [10.105, 4.818, 7.228], [6.925, 3.411, 2.022], [7.356, 8.506, 4.163], [9.25, 5.803, 2.499], [1.283, 2.03, 5.125], [5.424, 1.463, 4.968], [10.796, 7.91, 4.577], [7.203, 7.394, 0.521], [5.23, 1.673, 10.393], [6.87, 5.568, 8.853], [2.908, 0.364, 7.455], [2.29, 10.801, 10.672], [2.11, 8.018, 1.623], [3.522, 2.19, 2.32], [4.304, 3.507, 7.575], [10.706, 8.538, 10.756], [4.622, 6.746, 3.336], [9.277, 10.874, 5.679], [1.656, 6.115, 9.016], [10.683, 0.556, 8.748], [1.286, 4.81, 1.794], [1.693, 2.921, 9.669], [9.165, 2.696, 4.664], [1.087, 8.708, 7.364], [7.279, 5.444, 5.455], [7.929, 10.872, 10.646], [5.06, 10.245, 1.487]]}}, "run_times": ["melt and quench on the learned potential PET-MAD-S 1.6 (with VASP's single points, to correct its pressure), 6 runs (99 to 101 atoms): 5,969 to 13,227 s each on 4 vCPUs (AMD EPYC).", "r²SCAN+rVV10 relaxation in VASP, 6 runs (99 to 101 atoms): 401 to 1,537 s each on 16 vCPUs (AMD EPYC, Intel Xeon).", "r²SCAN response to a field in VASP, 4 runs (99 to 101 atoms): 1,137 to 1,834 s each on 16 vCPUs (AMD EPYC, Intel Xeon).", "r²SCAN+rVV10 force constants in VASP, 4 runs (99 to 101 atoms): 628 to 1,070 s each on 16 vCPUs (AMD EPYC).", "r²SCAN+rVV10 elastic constants in VASP, 6 runs (99 to 101 atoms): 785 to 1,728 s each on 16 vCPUs (AMD EPYC, Intel Xeon).", "HSE06 levels in VASP, 4 runs (99 to 101 atoms): 307 to 509 s each on 16 vCPUs (AMD EPYC, Intel Xeon).", "r²SCAN optical spectrum in VASP, 4 runs (99 to 101 atoms): 709 to 1,330 s each on 16 vCPUs (AMD EPYC)."]}